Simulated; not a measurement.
{"material": "Immm Nb₃B₄(011) on P6₃/mmc Sr(0001)", "family": "joints between two conductors", "design": {"substrate": "Sr", "film": "Nb3B4", "fit": 1}, "method": "One abrupt interface between two stoichiometric slabs in vacuum, at 0 K, with the film strained to the substrate. Indices are on the axes of each space group's standard setting. Each crystal was relaxed beforehand in r²SCAN+rVV10 in VASP. The learned potential PET-MAD ranked its faces and endings, and with D3 chose the arrangement, and but for magnetic metals and some other magnets set the film's thinning and inner displacements and each slab's far face, which DFT holds as they are. r²SCAN+rVV10 in our DFT code (PAW, 480 eV, dipole correction) relaxed up to 6 Å on each side of the interface, and the same atoms of each slab alone, for up to three pairs of endings. The values are those of the pair with the highest work of separation less the cost of its two cuts, which is the potential's less what the bare slabs gain in DFT.", "check_against_measurements": {"summary": "The works were compared with published values for 30 pairs. The 6 pairs of solid elements, whose values rest on estimated surface energies, were 0.27 J/m² off (root mean square), but the 24 of a metal on a carbide, nitride or boride, mostly measured as liquid drops and then raised by 28% (the median by which the solid metals' calculated surface energies exceed their liquids' measured surface tensions), were 1.3 J/m² too high on average, and their differences hardly beat predicting none (1.15 against 1.26 J/m²). The work functions of 41 faces, nearly all of elements, were 0.31 eV off, and 0.11 eV too low on average. Works between other compounds, and the distance, are unchecked. About a fifth of the library was added after this comparison: most of its magnets, ordered alloys and semimetals, every crystal of over 24 atoms, and those with Pr, Nd or a noble gas.", "properties": {"work of separation": {"bar": "missed, with an error in a change of 1.18 J/m², against a bar of 0.45 and 1.44 for predicting no change", "least_change_taken_as_resolved": "1.45 J/m²"}, "contact potential": {"bar": "missed, with an error in a change of 0.41 eV, against a bar of 0.30 and 0.82 for predicting no change", "least_change_taken_as_resolved": "0.45 eV"}}}, "warnings": ["Nothing tests how far the two crystals would react in time, or whether this interface could be grown. Other faces, endings or oxygen contents can give very different values."], "substrate": {"formula": "Sr", "space_group": "P6_3/mmc", "lattice_lengths_A": [4.275, 4.275, 7.102], "face": "(0001)", "cells_in_the_ending": 1, "outer_planes_before_relaxing": "Sr, Sr at 3.6 Å", "bare_work_function_eV": 2.81}, "film": {"formula": "Nb3B4", "space_group": "Immm", "lattice_lengths_A": [3.141, 3.298, 14.069], "face": "(011)", "cells_in_the_ending": 1, "outer_planes_before_relaxing": "B₂, B₂ at 0.7 Å, Nb at 1.4 Å, Nb at 2.0 Å", "on_the_relaxed_bare_face": "each element's outermost atom lies at a depth of 0.0 Å for B and 1.1 Å for Nb", "note": "The lattice lengths are the unstrained crystal's, and the bare levels the strained film's.", "bare_work_function_eV": 5.51}, "fit": "5 cells of Nb₃B₄(011) on 7 of Sr(0001), with [11-1] along [1-100], in 110.8 Å² and 168 atoms; the film is strained by +0.6% and −2.9% in the plane and +0.6% along its normal", "values": {"work_of_separation_J_per_m2": 2.56, "shortest_distance_across_A": 2.64, "contact_potential_eV": 2.7}, "standard_errors": {}, "definitions": {"work_of_separation_J_per_m2": "The energy to part the interface into two relaxed slabs, with the film still strained.", "shortest_distance_across_A": "The shortest distance between an atom of the substrate and one of the film.", "contact_potential_eV": "The film's work function less the substrate's, on the bare faces that join."}, "search": ["the learned potential PET-MAD, with D3's dispersion, relaxed 48 placings of 3 pairs of endings, and has a work of separation of 2.41 J/m² for this one", "Sr ends, before relaxing and in one cell of its face, in Sr, Sr at 3.6 Å", "Nb₃B₄ ends, before relaxing and in one cell of its face, in B₂, B₂ at 0.7 Å, Nb at 1.4 Å, Nb at 2.0 Å"], "other_endings": ["in the same DFT with Nb₃B₄ ending in B₂, Nb at 0.8 Å, Nb at 1.4 Å, Nb at 2.0 Å, which ranks 0.14 J/m² behind: contact potential +1.62 eV and work of separation 2.47 J/m², with a bare work function of 4.43 eV for Nb₃B₄ and B–Sr nearest across (its joined cell's furthest atom, of Sr, moved 3.85 Å; less sure, for a rearranged joined cell)", "in the same DFT with Nb₃B₄ ending in Nb, Nb at 0.6 Å, Nb at 1.2 Å, B₂ at 1.9 Å, which ranks 0.74 J/m² behind: contact potential +1.34 eV and work of separation 1.81 J/m², with a bare work function of 4.16 eV for Nb₃B₄ and Nb–Sr nearest across (its joined cell's furthest atom, of Sr, moved 0.91 Å)"], "bonding": "shortest distance across 2.64 Å (B–Sr, the film's atom first); contacts within 1.17 times their covalent radii and 0.7 Å of both atoms' shortest: B–Sr 26.2 per nm² at 2.64–3.21 Å, Nb–Sr 3.6 per nm² at 3.11–3.45 Å", "structure": {"cell_A": [[0.0, 7.405, 0.0], [-14.964, -3.703, 0.0], [0.0, 0.0, 38.4]], "symbols": "Sr Sr Sr Sr Sr Sr Sr Sr Sr Sr Sr Sr Sr Sr Sr Sr Sr Sr Sr Sr Sr Sr Sr Sr Sr Sr Sr Sr Nb Nb Nb B B B B Nb Nb Nb B B B B Nb Nb Nb B B B B Nb Nb Nb B B B B Nb Nb Nb B B B B Nb Nb Nb B B B B Nb Nb Nb B B B B Nb Nb Nb B B B B Nb Nb Nb B B B B Nb Nb Nb B B B B Nb Nb Nb B B B B Nb Nb Nb B B B B Nb Nb Nb B B B B Nb Nb Nb B B B B Nb Nb Nb B B B B Nb Nb Nb B B B B Nb Nb Nb B B B B Nb Nb Nb B B B B Nb Nb Nb B B B B Nb Nb Nb B B B B", "substrate_atoms": 28, "positions_from_the_learned_potential_A": [[-12.82, 2.47, 6.9], [-10.68, 1.24, 10.35], [-12.89, 2.42, 13.78], [-11.4, 0.74, 17.53], [-8.54, 2.47, 6.9], [-6.41, 1.24, 10.35], [-8.6, 2.39, 13.93], [-5.83, 1.71, 17.41], [-10.68, -1.23, 6.9], [-8.54, 4.95, 10.35], [-10.65, -1.35, 13.81], [-8.63, 4.39, 17.86], [-4.27, 2.47, 6.9], [-2.13, 1.24, 10.35], [-4.29, 2.53, 13.71], [-2.14, 2.42, 17.34], [-6.4, -1.23, 6.9], [-4.27, 4.95, 10.35], [-6.46, -1.29, 13.96], [-4.65, 5.19, 17.86], [-14.96, -1.23, 6.9], [-12.82, -2.46, 10.35], [-14.9, -1.16, 13.86], [-12.65, -2.89, 17.26], [-2.13, 6.17, 6.9], [-14.96, 1.24, 10.35], [-2.2, 6.22, 14.0], [-0.83, 5.82, 17.95], [-9.85, 0.47, 31.5], [-10.79, -2.43, 30.84], [-8.75, 2.84, 30.3], [-11.26, -0.32, 29.83], [-9.57, -0.85, 29.6], [-9.19, 4.86, 29.17], [-10.49, 3.58, 28.95], [-10.0, 1.14, 28.36], [-10.96, -1.68, 27.73], [-8.93, 3.64, 27.13], [-11.43, 0.45, 26.55], [-9.74, -0.08, 26.33], [-9.36, -1.79, 25.91], [-10.66, 4.34, 25.69], [-10.16, 1.9, 25.1], [-11.12, -0.94, 24.5], [-9.09, 4.38, 23.92], [-8.6, 1.95, 23.33], [-9.9, 0.67, 23.11], [-9.52, -1.05, 22.69], [-10.82, -2.34, 22.48], [-10.33, 2.63, 21.87], [-11.29, -0.19, 21.3], [-9.27, -2.24, 20.74], [-8.77, 2.59, 20.14], [-10.06, 1.41, 19.87], [-9.68, -0.3, 19.45], [-10.99, -1.48, 19.31], [-12.84, -0.27, 31.5], [-13.79, -3.17, 30.84], [-11.74, 2.1, 30.3], [-14.25, -1.06, 29.83], [-12.56, -1.59, 29.6], [-12.18, 4.12, 29.17], [-13.48, 2.84, 28.95], [-12.99, 0.4, 28.36], [-13.95, -2.42, 27.73], [-11.92, 2.9, 27.13], [-14.42, -0.29, 26.55], [-12.73, -0.82, 26.33], [-12.35, -2.53, 25.91], [-13.65, 3.59, 25.69], [-13.15, 1.16, 25.1], [-14.12, -1.68, 24.5], [-12.09, 3.64, 23.92], [-11.59, 1.2, 23.33], [-12.89, -0.08, 23.11], [-12.5, -1.8, 22.67], [-13.8, -3.08, 22.47], [-13.31, 1.89, 21.87], [-14.27, -0.93, 21.34], [-12.23, -3.01, 20.68], [-11.75, 1.88, 20.12], [-13.07, 0.68, 19.85], [-12.68, -1.02, 19.44], [-13.99, -2.2, 19.44], [-0.87, 2.69, 31.5], [-1.82, -0.21, 30.84], [-14.74, 1.36, 30.3], [-2.28, 1.9, 29.83], [-0.59, 1.38, 29.6], [-0.21, 7.08, 29.17], [-1.51, 5.8, 28.95], [-1.02, 3.37, 28.36], [-1.98, 0.54, 27.73], [-14.92, 2.16, 27.13], [-2.45, 2.68, 26.55], [-0.76, 2.14, 26.33], [-0.38, 0.43, 25.91], [-1.68, 6.56, 25.69], [-1.18, 4.12, 25.1], [-2.14, 1.29, 24.5], [-0.12, 6.6, 23.91], [-14.59, 0.46, 23.33], [-0.93, 2.89, 23.1], [-0.54, 1.16, 22.67], [-1.84, -0.11, 22.45], [-1.35, 4.85, 21.83], [-2.31, 2.05, 21.28], [-0.24, -0.03, 20.7], [-14.72, 1.09, 20.17], [-1.05, 3.61, 19.82], [-0.68, 1.91, 19.51], [-2.0, 0.7, 19.41], [-3.87, 1.95, 31.5], [-4.81, -0.95, 30.84], [-2.77, 4.32, 30.3], [-5.27, 1.16, 29.83], [-3.58, 0.63, 29.6], [-3.21, 6.34, 29.17], [-4.51, 5.06, 28.95], [-4.02, 2.62, 28.36], [-4.98, -0.2, 27.73], [-2.95, 5.12, 27.13], [-5.44, 1.94, 26.55], [-3.75, 1.4, 26.33], [-3.37, -0.31, 25.91], [-4.67, 5.82, 25.69], [-4.17, 3.38, 25.1], [-5.14, 0.55, 24.5], [-3.11, 5.86, 23.9], [-2.62, 3.43, 23.31], [-3.91, 2.15, 23.08], [-3.53, 0.43, 22.65], [-4.83, -0.85, 22.44], [-4.34, 4.11, 21.79], [-5.31, 1.31, 21.3], [-3.25, -0.8, 20.66], [-2.75, 4.12, 19.94], [-4.09, 2.89, 19.69], [-3.7, 1.16, 19.41], [-5.03, 0.01, 19.42], [-6.86, 1.21, 31.5], [-7.8, -1.69, 30.84], [-5.76, 3.58, 30.3], [-8.27, 0.42, 29.83], [-6.58, -0.11, 29.6], [-6.2, 5.6, 29.17], [-7.5, 4.32, 28.95], [-7.01, 1.88, 28.36], [-7.97, -0.94, 27.73], [-5.94, 4.38, 27.13], [-8.44, 1.2, 26.55], [-6.74, 0.66, 26.33], [-6.37, -1.05, 25.91], [-7.67, 5.08, 25.69], [-7.17, 2.64, 25.1], [-8.13, -0.2, 24.5], [-6.09, 5.12, 23.9], [-5.6, 2.69, 23.31], [-6.9, 1.41, 23.1], [-6.52, -0.31, 22.67], [-7.82, -1.59, 22.47], [-7.33, 3.38, 21.84], [-8.3, 0.56, 21.34], [-6.29, -1.54, 20.67], [-5.79, 3.36, 19.99], [-7.12, 2.14, 19.83], [-6.71, 0.44, 19.53], [-8.01, -0.72, 19.4]], "relaxed_positions_A": [[-12.82, 2.47, 6.9], [-10.68, 1.24, 10.35], [-12.9, 2.36, 13.81], [-11.32, 0.8, 17.54], [-8.54, 2.47, 6.9], [-6.41, 1.24, 10.35], [-8.63, 2.4, 13.96], [-5.91, 1.61, 17.38], [-10.68, -1.23, 6.9], [-8.54, 4.95, 10.35], [-10.67, -1.35, 13.79], [-8.69, 4.38, 17.82], [-4.27, 2.47, 6.9], [-2.13, 1.24, 10.35], [-4.3, 2.5, 13.74], [-2.12, 2.34, 17.34], [-6.4, -1.23, 6.9], [-4.27, 4.95, 10.35], [-6.45, -1.31, 13.99], [-4.6, 5.15, 17.87], [-14.96, -1.23, 6.9], [-12.82, -2.46, 10.35], [-14.93, -1.26, 13.83], [-12.63, -2.76, 17.2], [-2.13, 6.17, 6.9], [-14.96, 1.24, 10.35], [-2.21, 6.19, 14.04], [-0.63, 5.78, 17.9], [-9.85, 0.47, 31.56], [-10.79, -2.43, 30.91], [-8.75, 2.84, 30.37], [-11.26, -0.33, 29.89], [-9.56, -0.85, 29.67], [-9.19, 4.86, 29.24], [-10.49, 3.58, 29.02], [-10.0, 1.14, 28.42], [-10.96, -1.68, 27.79], [-8.93, 3.64, 27.19], [-11.42, 0.45, 26.61], [-9.73, -0.08, 26.39], [-9.36, -1.79, 25.97], [-10.66, 4.33, 25.75], [-10.16, 1.9, 25.16], [-11.12, -0.94, 24.56], [-9.09, 4.38, 23.97], [-8.58, 1.94, 23.39], [-9.89, 0.66, 23.17], [-9.52, -1.05, 22.73], [-10.82, -2.33, 22.53], [-10.32, 2.64, 21.96], [-11.28, -0.17, 21.36], [-9.26, -2.26, 20.78], [-8.76, 2.62, 20.18], [-10.05, 1.43, 19.93], [-9.67, -0.27, 19.52], [-10.99, -1.47, 19.37], [-12.84, -0.27, 31.56], [-13.78, -3.17, 30.91], [-11.74, 2.09, 30.37], [-14.25, -1.07, 29.89], [-12.56, -1.59, 29.67], [-12.18, 4.12, 29.24], [-13.48, 2.84, 29.02], [-12.99, 0.4, 28.42], [-13.95, -2.42, 27.79], [-11.92, 2.9, 27.19], [-14.42, -0.29, 26.61], [-12.73, -0.82, 26.39], [-12.35, -2.53, 25.97], [-13.65, 3.59, 25.75], [-13.15, 1.16, 25.16], [-14.11, -1.68, 24.56], [-12.08, 3.63, 23.98], [-11.58, 1.2, 23.39], [-12.88, -0.08, 23.17], [-12.5, -1.8, 22.71], [-13.79, -3.08, 22.52], [-13.31, 1.89, 21.96], [-14.27, -0.93, 21.41], [-12.21, -3.04, 20.7], [-11.75, 1.9, 20.17], [-13.07, 0.69, 19.89], [-12.68, -0.99, 19.48], [-13.97, -2.19, 19.48], [-0.87, 2.69, 31.56], [-1.81, -0.21, 30.91], [-14.73, 1.35, 30.37], [-2.28, 1.9, 29.89], [-0.59, 1.37, 29.67], [-0.21, 7.08, 29.24], [-1.51, 5.8, 29.02], [-1.02, 3.36, 28.42], [-1.98, 0.54, 27.79], [-14.91, 2.16, 27.19], [-2.45, 2.67, 26.61], [-0.75, 2.14, 26.39], [-0.38, 0.43, 25.97], [-1.68, 6.56, 25.75], [-1.18, 4.12, 25.16], [-2.14, 1.28, 24.56], [-0.11, 6.59, 23.97], [-14.58, 0.46, 23.39], [-0.92, 2.88, 23.16], [-0.54, 1.16, 22.71], [-1.83, -0.12, 22.51], [-1.34, 4.86, 21.93], [-2.3, 2.06, 21.34], [-0.23, -0.06, 20.75], [-14.72, 1.1, 20.24], [-1.06, 3.62, 19.88], [-0.67, 1.93, 19.57], [-1.99, 0.68, 19.48], [-3.86, 1.95, 31.56], [-4.8, -0.95, 30.91], [-2.76, 4.32, 30.37], [-5.27, 1.16, 29.89], [-3.58, 0.63, 29.67], [-3.2, 6.34, 29.24], [-4.5, 5.06, 29.02], [-4.01, 2.62, 28.42], [-4.97, -0.2, 27.79], [-2.94, 5.12, 27.19], [-5.44, 1.93, 26.61], [-3.75, 1.4, 26.39], [-3.37, -0.31, 25.97], [-4.67, 5.82, 25.75], [-4.17, 3.38, 25.16], [-5.13, 0.54, 24.56], [-3.11, 5.85, 23.96], [-2.61, 3.42, 23.36], [-3.9, 2.15, 23.15], [-3.53, 0.43, 22.69], [-4.82, -0.85, 22.5], [-4.33, 4.12, 21.88], [-5.3, 1.31, 21.36], [-3.23, -0.82, 20.7], [-2.75, 4.12, 20.03], [-4.08, 2.88, 19.79], [-3.7, 1.16, 19.46], [-5.02, 0.0, 19.49], [-6.85, 1.21, 31.56], [-7.8, -1.69, 30.91], [-5.75, 3.58, 30.37], [-8.26, 0.42, 29.89], [-6.57, -0.11, 29.67], [-6.19, 5.6, 29.24], [-7.5, 4.32, 29.02], [-7.0, 1.88, 28.42], [-7.96, -0.94, 27.79], [-5.94, 4.38, 27.19], [-8.43, 1.19, 26.61], [-6.74, 0.66, 26.39], [-6.36, -1.05, 25.97], [-7.66, 5.07, 25.75], [-7.16, 2.64, 25.16], [-8.13, -0.2, 24.56], [-6.09, 5.11, 23.96], [-5.59, 2.69, 23.37], [-6.89, 1.41, 23.16], [-6.51, -0.32, 22.71], [-7.82, -1.59, 22.53], [-7.33, 3.38, 21.93], [-8.29, 0.57, 21.41], [-6.27, -1.56, 20.71], [-5.78, 3.38, 20.06], [-7.11, 2.16, 19.89], [-6.72, 0.44, 19.6], [-8.01, -0.73, 19.47]], "largest_force_eV_per_A": 0.02}, "run_times": ["structure search with the learned potential PET-MAD and D3 (168 atoms): 304 s on 16 vCPUs (AMD EPYC).", "r²SCAN+rVV10 relaxation of a slab in our DFT code, 5 runs (140 to 168 atoms): 129 to 1,275 s each on 16 vCPUs (AMD EPYC, Intel Xeon).", "r²SCAN+rVV10 single point of a slab in our DFT code, 5 runs (140 to 168 atoms): 50 to 244 s each on 16 vCPUs (AMD EPYC).", "r²SCAN+rVV10 relaxation of a slab in our DFT code, 2 runs (28 to 168 atoms): 54 to 1,495 s each on 16 vCPUs (AMD EPYC).", "r²SCAN+rVV10 single point of a slab in our DFT code, 2 runs (28 to 168 atoms): 66 to 3,917 s each on 16 vCPUs (AMD EPYC, Intel Xeon)."]}